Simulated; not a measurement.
{"formula": "C7H6N4Zn", "space_group": "C2/c", "property": "orbital make-up of the electronic states", "method": {"name": "r²SCAN+rVV10, with Löwdin's projections of the states", "program": "our DFT code", "known_error": "In our tests on 61 crystals, our DFT code and VASP agreed within 0.05 eV on a centre and 1 point on a share nine times in ten, but another choice of orbitals often changes a share by 10 to 60% of itself, and typically moves a centre by 0.1 eV, or by 0.3 for an early metal's d and 0.7 for a metal's p."}, "notes": ["Our DFT code projects the states on free atoms' orbitals, made orthogonal by Löwdin's method, and our own script averages over energy, so counts and shares are approximate.", "A shell's centre is the mean energy of the middle 80% of its filled states, over all its element's atoms, and its marks are the means around their 10% and 90% points. Its count includes its share of the bonds, so a formally empty shell has one too.", "What a shell has below the lowest energy that is counted, as in the 2s bands of N, O and F, is left out, so its count can be short.", "In our tests against measurement (in arXiv:1505.05245 and arXiv:2007.11150), r²SCAN put the d states of Zn and Cd 1.6 to 3.2 eV too high.", "Energies are from the valence-band top, and states are counted down to −12 eV, or −17 for Zn 3d. A shell may have gaps between its marks, so its centre is a mean and needn't be a level. Weight in a distant band can pull a mark far out, and the centre too.", "The shares of the highest filled and the lowest empty state are means over any states that are degenerate with them. Those within 0.3 eV can differ, since a flatter band nearby can outweigh that state.", "The rest of the states lies in shells that aren't named, such as most elements' outer s, or in no orbital, as between the atoms. Most metals' empty p shells aren't projected on, so their neighbours' counts and shares take in part of that weight.", "The remaining notes are on the crystal's structure and ground state.", "The gap in r²SCAN+rVV10 is typically 20 to 30% too narrow, by our tests."], "structure": {"cell": {"a": 9.575, "b": 14.187, "c": 7.054, "beta": 118.6}, "sites": [["Zn", "4e", 0, 0.0217, 0.25], ["C", "4e", 0, 0.7179, 0.25], ["C", "8f", 0.1469, 0.3407, 0.8223], ["C", "8f", 0.2166, 0.4009, 0.9999], ["C", "8f", 0.2445, 0.3495, 0.7278], ["N", "8f", 0.1353, 0.0904, 0.1579], ["N", "8f", 0.1538, 0.0582, 0.9901], ["H", "8f", 0.0128, 0.2358, 0.8813], ["H", "8f", 0.1804, 0.4171, 0.12], ["H", "8f", 0.2337, 0.317, 0.5827]], "relaxed_in": "r²SCAN+rVV10", "starting_structure": "a measured one from the Crystallography Open Database"}, "values": {"filled_shells": {"Zn 3d": {"electrons_per_atom": 9.9, "centre_eV": -5.12, "lower_mark_eV": -6.2, "upper_mark_eV": -2.9}, "C 2p": {"electrons_per_atom": 2.8, "centre_eV": -4.63, "lower_mark_eV": -9.3, "upper_mark_eV": -0.6}, "N 2p": {"electrons_per_atom": 3.5, "centre_eV": -4.28, "lower_mark_eV": -8.8, "upper_mark_eV": -0.8}, "H 1s": {"electrons_per_atom": 0.7, "centre_eV": -6.03, "lower_mark_eV": -9.4, "upper_mark_eV": -3.2}}, "shares_within_0.3_eV_of_the_valence_band_top_percent": {"C 2p": 65, "N 2p": 30, "H 1s": 2, "Zn 3d": 1, "the rest": 2}, "shares_within_0.3_eV_of_the_conduction_band_bottom_percent": {"N 2p": 45, "C 2p": 39, "H 1s": 2, "the rest": 13}, "shares_of_the_highest_filled_state_percent": {"C 2p": 65, "N 2p": 31, "Zn 3d": 2, "H 1s": 1, "the rest": 1}, "shares_of_the_lowest_empty_state_percent": {"N 2p": 42, "C 2p": 36, "H 1s": 3, "Zn 3d": 1, "the rest": 18}}, "ground_state": {"method": "r²SCAN+rVV10", "program": "our DFT code", "energy_above_hull_meV_per_atom": 208, "magnetic_order": "none"}, "run_times": {"this_property": ["Our DFT code, r²SCAN+rVV10 single point with density of states (36 atoms, 4×4×4 k-mesh, 576-point k-mesh for the density of states): 55 s on 16 vCPUs (AMD EPYC)."]}}